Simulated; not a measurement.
{"formula": "Ca2NiPt4Ga3", "space_group": "P-4m2", "property": "plasma frequency and Fermi velocity", "method": {"name": "r²SCAN", "program": "The DFT code and BoltzTraP2 26.3.1", "known_error": "In our tests on 28 metals, its plasma frequencies missed the measured ones by 13% in the median and were mostly too high, most of all in the magnets Fe and FeSn, at 1.7 and 2.6 times the measured."}, "notes": ["BoltzTraP2 interpolated the bands from 126 irreducible k-points. The sums over the Fermi surface are at 300 K, without spin–orbit coupling. The plasma frequency is Drude's, unscreened. All electrons are taken to have one mean free path λ, which isn't calculated. Correlations that make electrons heavier are left out.", "These are the figures of the magnetic order that is given, and can change much with that order."], "caution": "The crystal's structure or ground state is in some doubt; see the notes after the results.", "structure": {"cell": {"a": 4.088, "c": 10.789}, "sites": [["Ca", "2g", 0, 0.5, 0.2409], ["Ni", "1a", 0, 0, 0], ["Pt", "1c", 0.5, 0.5, 0.5], ["Pt", "1d", 0, 0, 0.5], ["Pt", "2g", 0, 0.5, 0.8626], ["Ga", "1b", 0.5, 0.5, 0], ["Ga", "2g", 0, 0.5, 0.6361]], "relaxed_in": "r²SCAN", "starting_structure": "a calculated one from the Alexandria database"}, "values": {"plasma_frequency_eV": 3.48, "rms_fermi_velocity_1e5_m_per_s": 4.11, "resistivity_times_mean_free_path_1e-16_ohm_m2": 17.9, "lowest_plasma_frequency_eV": 2.85, "highest_plasma_frequency_eV": 3.76, "resistivity_times_mean_free_path_along_best_axis_1e-16_ohm_m2": 16.0, "resistivity_times_mean_free_path_along_worst_axis_1e-16_ohm_m2": 23.8, "spin_polarisation_of_current_percent": 12}, "ground_state": {"method": "r²SCAN", "program": "dft", "energy_above_hull_meV_per_atom": 54, "magnetic_order": "ferromagnetic", "kind_of_order_is_decided_in_this_method": false}, "notes_on_the_results": {"notes": ["The plasma frequency is 3.76 eV in the ab plane and 2.85 along c, with a root mean square of 3.48.", "The resistivity times λ is 16.0 × 10⁻¹⁶ Ω m² in the ab plane and 23.8 along c, with a harmonic mean of 17.9.", "The mean plasma frequency is 2.61 eV for the majority spin and 2.31 eV for the minority spin, which add in squares. In these sums the two spins have 0.25 and 0.24 states per eV and atom, with root-mean-square velocities of 4.31 and 3.89 × 10⁵ m/s. With one relaxation time, the current's spin polarisation is 12%, in favour of the majority spin.", "The remaining notes are on the crystal's structure and ground state.", "The magnetic order is undecided, since the lowest states are too close to rank with confidence. DFT often gives a metal weak moments that the real one lacks, so this one's may not be real."]}, "run_times": {"this_property": ["r²SCAN single point with band energies, 3 runs (10 atoms, 486 k-points, spin-polarised): from 29 s (bands at 50 k-points) to 63 s (bands at 320 k-points) on 16 vCPUs (AMD EPYC), summing to 2.2 min.", "BoltzTraP2, band interpolation and Boltzmann transport, 2 runs (10 atoms, 16 bands): 7 s (50 irreducible k-points) and 8 s (126 irreducible k-points) on 4 vCPUs (AMD EPYC).", "Together these used 36 vCPU-minutes."]}}